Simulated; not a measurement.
{"material": "amorphous Ti₀.₈Si₀.₂O₁.₇₁N₀.₁₉ on GaN", "family": "amorphous insulators on GaN and silicon carbide", "design": {"channel": "GaN", "host": "Ti", "guest": "Si", "share": 0.2, "nitrogen": 0.1}, "what": "one periodic stack of amorphous Ti₀.₈Si₀.₂O₁.₇₁N₀.₁₉ and GaN(0001), with two interfaces", "formula": "Ga120Ti31H18N128O75Si8", "method": "Quenched from the melt with the learned potential PET-MAD, and partly relaxed in r²SCAN with the channel's inner planes held. The barriers use this stack's line-up, HSE06 edges for the channel, and dielectric-dependent PBE0 edges for the vibrating glass. The channel is two mirrored halves, whose backs are capped with hydrogen and face each other across a gap.", "check_against_measurements": {"summary": "Barriers for holes were compared with 18 photoemission values from three groups, mostly of simple oxides on GaN. A change of insulator within one group's values was 0.63 eV off, against 1.03 eV for predicting no change, but among the metal oxides alone it was hardly better than predicting no change. Barriers for electrons failed the same check (1.6 eV off, no better than no change), and oxynitrides, the interface's own dipole and the other properties are unchecked.", "properties": {"barrier for holes": {"bar": "missed, with an error in a change of 0.63 eV, where 0.5 was allowed and predicting no change gives 1.03", "least_change_taken_as_resolved": "0.65 eV"}}, "failed": {"barrier for electrons": "an error in a change of 1.63 eV, against a bar of 0.50 and 1.60 for predicting no change"}}, "caveats": ["The hybrid's gaps of these glasses can miss those of real films by about 2 eV either way. Silica's is 9.9 eV against a measured 8.9 (Afanas'ev and Stesmans, 2000), and MgO's barriers on GaN are 2.3 eV for holes and 0.1 for electrons, against a measured 1.2 and 2.8 (Supardan and colleagues, 2019)."], "caution": "Some of these results are doubtful; see the notes after them.", "against_photoemission": "This very pair wasn't compared. In the check's TiO₂ on GaN, the insulator's conduction edge over the channel's valence edge is 0.53 eV above one group's measured value, and the barrier for holes is 0.34 eV above one group's measured value. Nitrogen moves the valence edge, and this design may miss by another amount.", "quench_ps": 13.8, "barriers_ev": {"electrons": 0.791, "holes": 0.718}, "r2scan_gap_at_one_k_point_ev": 2.228, "largest_force_left_ev_angstrom": 0.053, "structure_from_learned_potential": {"lattice_angstrom": [[9.567, 5.524, 0.0], [-9.567, 5.524, 0.0], [0.0, 0.0, 46.088]], "sites_fractional": [["Ga", 0.9972, 0.4997, 0.6089], ["Ga", 0.1638, 0.833, 0.6062], ["Ga", 0.9982, 0.9971, 0.6113], ["Ga", 0.164, 0.3319, 0.6105], ["Ga", 0.3304, 0.6666, 0.6081], ["Ga", 0.3318, 0.1666, 0.6091], ["Ga", 0.5008, 0.5032, 0.6059], ["Ga", 0.6628, 0.8334, 0.6083], ["Ga", 0.4955, 0.0048, 0.6056], ["Ga", 0.6654, 0.3396, 0.609], ["Ga", 0.8356, 0.6705, 0.6083], ["Ga", 0.8315, 0.1646, 0.6096], ["N", 0.1648, 0.6645, 0.5946], ["N", 0.3291, 0.001, 0.5933], ["N", 0.1636, 0.1659, 0.5963], ["N", 0.3298, 0.4982, 0.5951], ["N", 0.4964, 0.8349, 0.5944], ["N", 0.4966, 0.3338, 0.5942], ["N", 0.6685, 0.6718, 0.5938], ["N", 0.8318, 0.9989, 0.5955], ["N", 0.6686, 0.1729, 0.5953], ["N", 0.8337, 0.5027, 0.5944], ["N", 0.9975, 0.8346, 0.5938], ["N", 0.9977, 0.3311, 0.596], ["Ga", 0.1663, 0.666, 0.5523], ["Ga", 0.3325, 0.0004, 0.5516], ["Ga", 0.1658, 0.1662, 0.5535], ["Ga", 0.3322, 0.4991, 0.5525], ["Ga", 0.4997, 0.8331, 0.5521], ["Ga", 0.4995, 0.3327, 0.5522], ["Ga", 0.6678, 0.668, 0.5519], ["Ga", 0.8338, 0.9998, 0.553], ["Ga", 0.6682, 0.1685, 0.5526], ["Ga", 0.8335, 0.5005, 0.5525], ["Ga", 0.9989, 0.8338, 0.5522], ["Ga", 0.9998, 0.3328, 0.5531], ["N", 0.0, 0.5, 0.5385], ["N", 0.1667, 0.8333, 0.5385], ["N", 0.0, 0.0, 0.5385], ["N", 0.1667, 0.3333, 0.5385], ["N", 0.3333, 0.6667, 0.5385], ["N", 0.3333, 0.1667, 0.5385], ["N", 0.5, 0.5, 0.5385], ["N", 0.6667, 0.8333, 0.5385], ["N", 0.5, 0.0, 0.5385], ["N", 0.6667, 0.3333, 0.5385], ["N", 0.8333, 0.6667, 0.5385], ["N", 0.8333, 0.1667, 0.5385], ["Ga", 0.0, 0.5, 0.4961], ["Ga", 0.1667, 0.8333, 0.4961], ["Ga", 0.0, 0.0, 0.4961], ["Ga", 0.1667, 0.3333, 0.4961], ["Ga", 0.3333, 0.6667, 0.4961], ["Ga", 0.3333, 0.1667, 0.4961], ["Ga", 0.5, 0.5, 0.4961], ["Ga", 0.6667, 0.8333, 0.4961], ["Ga", 0.5, 0.0, 0.4961], ["Ga", 0.6667, 0.3333, 0.4961], ["Ga", 0.8333, 0.6667, 0.4961], ["Ga", 0.8333, 0.1667, 0.4961], ["N", 0.1667, 0.6667, 0.4822], ["N", 0.3333, 1.0, 0.4822], ["N", 0.1667, 0.1667, 0.4822], ["N", 0.3333, 0.5, 0.4822], ["N", 0.5, 0.8333, 0.4822], ["N", 0.5, 0.3333, 0.4822], ["N", 0.6667, 0.6667, 0.4822], ["N", 0.8333, 1.0, 0.4822], ["N", 0.6667, 0.1667, 0.4822], ["N", 0.8333, 0.5, 0.4822], ["N", 0.0, 0.8333, 0.4822], ["N", 1.0, 0.3333, 0.4822], ["Ga", 0.1667, 0.6667, 0.4397], ["Ga", 0.3333, 1.0, 0.4397], ["Ga", 0.1667, 0.1667, 0.4397], ["Ga", 0.3333, 0.5, 0.4397], ["Ga", 0.5, 0.8333, 0.4397], ["Ga", 0.5, 0.3333, 0.4397], ["Ga", 0.6667, 0.6667, 0.4397], ["Ga", 0.8333, 1.0, 0.4397], ["Ga", 0.6667, 0.1667, 0.4397], ["Ga", 0.8333, 0.5, 0.4397], ["Ga", 0.0, 0.8333, 0.4397], ["Ga", 1.0, 0.3333, 0.4397], ["N", 0.0, 0.5, 0.4258], ["N", 0.1667, 0.8333, 0.4258], ["N", 0.0, 0.0, 0.4258], ["N", 0.1667, 0.3333, 0.4258], ["N", 0.3333, 0.6667, 0.4258], ["N", 0.3333, 0.1667, 0.4258], ["N", 0.5, 0.5, 0.4258], ["N", 0.6667, 0.8333, 0.4258], ["N", 0.5, 0.0, 0.4258], ["N", 0.6667, 0.3333, 0.4258], ["N", 0.8333, 0.6667, 0.4258], ["N", 0.8333, 0.1667, 0.4258], ["Ga", 0.0, 0.5, 0.3834], ["Ga", 0.1667, 0.8333, 0.3834], ["Ga", 0.0, 0.0, 0.3834], ["Ga", 0.1667, 0.3333, 0.3834], ["Ga", 0.3333, 0.6667, 0.3834], ["Ga", 0.3333, 0.1667, 0.3834], ["Ga", 0.5, 0.5, 0.3834], ["Ga", 0.6667, 0.8333, 0.3834], ["Ga", 0.5, 0.0, 0.3834], ["Ga", 0.6667, 0.3333, 0.3834], ["Ga", 0.8333, 0.6667, 0.3834], ["Ga", 0.8333, 0.1667, 0.3834], ["N", 0.1667, 0.6667, 0.3695], ["N", 0.3333, 1.0, 0.3695], ["N", 0.1667, 0.1667, 0.3695], ["N", 0.3333, 0.5, 0.3695], ["N", 0.5, 0.8333, 0.3695], ["N", 0.5, 0.3333, 0.3695], ["N", 0.6667, 0.6667, 0.3695], ["N", 0.8333, 1.0, 0.3695], ["N", 0.6667, 0.1667, 0.3695], ["N", 0.8333, 0.5, 0.3695], ["N", 0.0, 0.8333, 0.3695], ["N", 1.0, 0.3333, 0.3695], ["H", 0.3333, 1.0, 0.3474], ["H", 0.1667, 0.1667, 0.3474], ["H", 0.3333, 0.5, 0.3474], ["H", 0.5, 0.8333, 0.3474], ["H", 0.6667, 0.6667, 0.3474], ["H", 0.6667, 0.1667, 0.3474], ["H", 0.8333, 0.5, 0.3474], ["H", 0.0, 0.8333, 0.3474], ["H", 1.0, 0.3333, 0.3474], ["Ga", 0.0006, 0.4939, 0.0005], ["Ga", 0.1607, 0.8263, 0.0002], ["Ga", 0.9913, 0.9978, 0.0028], ["Ga", 0.162, 0.3285, 0.9996], ["Ga", 0.3331, 0.6654, 0.9994], ["Ga", 0.3309, 0.1677, 0.0016], ["Ga", 0.5077, 0.5018, 0.9962], ["Ga", 0.6635, 0.8351, 0.0006], ["Ga", 0.4937, 0.9958, 0.0006], ["Ga", 0.6591, 0.3278, 0.9984], ["Ga", 0.8304, 0.6654, 0.0058], ["Ga", 0.8237, 0.1634, 0.0022], ["N", 0.1642, 0.6615, 0.0149], ["N", 0.3257, 0.9968, 0.0133], ["N", 0.1617, 0.1632, 0.0146], ["N", 0.3351, 0.4959, 0.0112], ["N", 0.4954, 0.8313, 0.0145], ["N", 0.4994, 0.3348, 0.014], ["N", 0.6656, 0.6682, 0.0147], ["N", 0.8246, 0.9997, 0.0158], ["N", 0.6586, 0.1653, 0.0148], ["N", 0.8306, 0.4956, 0.0119], ["N", 0.9972, 0.8315, 0.0149], ["N", 0.9966, 0.3274, 0.0146], ["Ga", 0.1671, 0.6661, 0.0565], ["Ga", 0.3325, 0.9996, 0.0562], ["Ga", 0.1665, 0.1669, 0.0567], ["Ga", 0.3342, 0.4996, 0.055], ["Ga", 0.4992, 0.8331, 0.0564], ["Ga", 0.5006, 0.3345, 0.056], ["Ga", 0.6649, 0.6666, 0.057], ["Ga", 0.8315, 0.9998, 0.0573], ["Ga", 0.6653, 0.1665, 0.0567], ["Ga", 0.8329, 0.4977, 0.0564], ["Ga", 0.0011, 0.834, 0.0573], ["Ga", 0.0002, 0.3324, 0.0567], ["N", 0.0, 0.5, 0.0702], ["N", 0.1667, 0.8333, 0.0702], ["N", 0.0, 0.0, 0.0702], ["N", 0.1667, 0.3333, 0.0702], ["N", 0.3333, 0.6667, 0.0702], ["N", 0.3333, 0.1667, 0.0702], ["N", 0.5, 0.5, 0.0702], ["N", 0.6667, 0.8333, 0.0702], ["N", 0.5, 0.0, 0.0702], ["N", 0.6667, 0.3333, 0.0702], ["N", 0.8333, 0.6667, 0.0702], ["N", 0.8333, 0.1667, 0.0702], ["Ga", 0.0, 0.5, 0.1127], ["Ga", 0.1667, 0.8333, 0.1127], ["Ga", 0.0, 0.0, 0.1127], ["Ga", 0.1667, 0.3333, 0.1127], ["Ga", 0.3333, 0.6667, 0.1127], ["Ga", 0.3333, 0.1667, 0.1127], ["Ga", 0.5, 0.5, 0.1127], ["Ga", 0.6667, 0.8333, 0.1127], ["Ga", 0.5, 0.0, 0.1127], ["Ga", 0.6667, 0.3333, 0.1127], ["Ga", 0.8333, 0.6667, 0.1127], ["Ga", 0.8333, 0.1667, 0.1127], ["N", 0.1667, 0.6667, 0.1266], ["N", 0.3333, 1.0, 0.1266], ["N", 0.1667, 0.1667, 0.1266], ["N", 0.3333, 0.5, 0.1266], ["N", 0.5, 0.8333, 0.1266], ["N", 0.5, 0.3333, 0.1266], ["N", 0.6667, 0.6667, 0.1266], ["N", 0.8333, 1.0, 0.1266], ["N", 0.6667, 0.1667, 0.1266], ["N", 0.8333, 0.5, 0.1266], ["N", 0.0, 0.8333, 0.1266], ["N", 1.0, 0.3333, 0.1266], ["Ga", 0.1667, 0.6667, 0.1691], ["Ga", 0.3333, 1.0, 0.1691], ["Ga", 0.1667, 0.1667, 0.1691], ["Ga", 0.3333, 0.5, 0.1691], ["Ga", 0.5, 0.8333, 0.1691], ["Ga", 0.5, 0.3333, 0.1691], ["Ga", 0.6667, 0.6667, 0.1691], ["Ga", 0.8333, 1.0, 0.1691], ["Ga", 0.6667, 0.1667, 0.1691], ["Ga", 0.8333, 0.5, 0.1691], ["Ga", 0.0, 0.8333, 0.1691], ["Ga", 1.0, 0.3333, 0.1691], ["N", 0.0, 0.5, 0.1829], ["N", 0.1667, 0.8333, 0.1829], ["N", 0.0, 0.0, 0.1829], ["N", 0.1667, 0.3333, 0.1829], ["N", 0.3333, 0.6667, 0.1829], ["N", 0.3333, 0.1667, 0.1829], ["N", 0.5, 0.5, 0.1829], ["N", 0.6667, 0.8333, 0.1829], ["N", 0.5, 0.0, 0.1829], ["N", 0.6667, 0.3333, 0.1829], ["N", 0.8333, 0.6667, 0.1829], ["N", 0.8333, 0.1667, 0.1829], ["Ga", 0.0, 0.5, 0.2254], ["Ga", 0.1667, 0.8333, 0.2254], ["Ga", 0.0, 0.0, 0.2254], ["Ga", 0.1667, 0.3333, 0.2254], ["Ga", 0.3333, 0.6667, 0.2254], ["Ga", 0.3333, 0.1667, 0.2254], ["Ga", 0.5, 0.5, 0.2254], ["Ga", 0.6667, 0.8333, 0.2254], ["Ga", 0.5, 0.0, 0.2254], ["Ga", 0.6667, 0.3333, 0.2254], ["Ga", 0.8333, 0.6667, 0.2254], ["Ga", 0.8333, 0.1667, 0.2254], ["N", 0.1667, 0.6667, 0.2393], ["N", 0.3333, 1.0, 0.2393], ["N", 0.1667, 0.1667, 0.2393], ["N", 0.3333, 0.5, 0.2393], ["N", 0.5, 0.8333, 0.2393], ["N", 0.5, 0.3333, 0.2393], ["N", 0.6667, 0.6667, 0.2393], ["N", 0.8333, 1.0, 0.2393], ["N", 0.6667, 0.1667, 0.2393], ["N", 0.8333, 0.5, 0.2393], ["N", 0.0, 0.8333, 0.2393], ["N", 1.0, 0.3333, 0.2393], ["H", 0.3333, 1.0, 0.2614], ["H", 0.1667, 0.1667, 0.2614], ["H", 0.3333, 0.5, 0.2614], ["H", 0.5, 0.8333, 0.2614], ["H", 0.6667, 0.6667, 0.2614], ["H", 0.6667, 0.1667, 0.2614], ["H", 0.8333, 0.5, 0.2614], ["H", 0.0, 0.8333, 0.2614], ["H", 1.0, 0.3333, 0.2614], ["Ti", 0.1391, 0.9567, 0.781], ["N", 0.8048, 0.6292, 0.7436], ["O", 0.4911, 0.0047, 0.961], ["O", 0.5599, 0.9252, 0.7506], ["Ti", 0.1668, 0.3351, 0.6888], ["O", 0.0141, 0.8443, 0.8082], ["O", 0.5244, 0.6489, 0.9035], ["O", 0.6531, 0.0591, 0.9057], ["O", 0.8749, 0.3567, 0.9132], ["O", 0.0014, 0.4825, 0.8604], ["O", 0.2546, 0.04, 0.8254], ["Si", 0.1305, 0.5036, 0.7426], ["N", 0.7387, 0.8132, 0.7533], ["N", 0.8359, 0.8216, 0.919], ["Ti", 0.5957, 0.1349, 0.9363], ["O", 0.1185, 0.0704, 0.9261], ["Si", 0.2467, 0.7433, 0.7828], ["N", 0.983, 0.9709, 0.6519], ["Ti", 0.8921, 0.0058, 0.6806], ["O", 0.9222, 0.1181, 0.9213], ["O", 0.1236, 0.4769, 0.7064], ["O", 0.5453, 0.5501, 0.6453], ["O", 0.336, 0.3969, 0.8006], ["Si", 0.5563, 0.9036, 0.7163], ["O", 0.2384, 0.4696, 0.8865], ["Ti", 0.5084, 0.3517, 0.934], ["O", 0.6685, 0.5566, 0.7996], ["O", 0.0179, 0.6857, 0.6942], ["O", 0.095, 0.6395, 0.7971], ["O", 0.0255, 0.4708, 0.961], ["Ti", 0.2812, 0.321, 0.7594], ["O", 0.1626, 0.3893, 0.7569], ["Ti", 0.9293, 0.1518, 0.8211], ["O", 0.2123, 0.978, 0.6928], ["O", 0.4766, 0.0585, 0.8586], ["Ti", 0.9852, 0.5174, 0.6854], ["O", 0.6005, 0.9161, 0.8495], ["O", 0.6764, 0.3481, 0.7657], ["O", 0.7454, 0.7637, 0.8641], ["Ti", 0.6667, 0.0913, 0.8681], ["O", 0.6317, 0.5188, 0.6933], ["O", 0.2537, 0.6555, 0.7545], ["O", 0.8939, 0.8569, 0.7024], ["Ti", 0.9433, 0.277, 0.9383], ["O", 0.8262, 0.4432, 0.8209], ["O", 0.7941, 0.0097, 0.7993], ["Ti", 0.6599, 0.3901, 0.804], ["O", 0.1334, 0.638, 0.9065], ["O", 0.4773, 0.4473, 0.7478], ["O", 0.1562, 0.3297, 0.6509], ["Ti", 0.3855, 0.0774, 0.6774], ["O", 0.3875, 0.7491, 0.8731], ["Si", 0.2147, 0.2198, 0.9414], ["O", 0.6325, 0.8118, 0.9615], ["O", 0.1205, 0.7737, 0.9622], ["Ti", 0.4956, 0.2387, 0.8754], ["O", 0.4965, 0.0254, 0.6456], ["Ti", 0.4594, 0.3839, 0.7086], ["Ti", 0.6287, 0.9965, 0.6638], ["Ti", 0.6406, 0.6115, 0.7652], ["O", 0.8485, 0.6101, 0.8876], ["O", 0.2081, 0.5321, 0.8306], ["O", 0.3699, 0.4681, 0.6876], ["O", 0.329, 0.3426, 0.9209], ["Ti", 0.3862, 0.8709, 0.845], ["O", 0.3402, 0.2767, 0.8638], ["Ti", 0.0097, 0.4795, 0.8183], ["O", 0.3383, 0.6514, 0.6484], ["O", 0.4963, 0.9861, 0.6969], ["O", 0.6205, 0.8321, 0.6493], ["O", 0.8199, 0.6574, 0.6489], ["Ti", 0.5727, 0.7454, 0.8674], ["O", 0.2338, 0.1575, 0.7782], ["Ti", 0.3905, 0.4527, 0.8836], ["O", 0.7991, 0.1884, 0.9626], ["Ti", 0.2892, 0.2243, 0.8239], ["O", 0.0135, 0.8804, 0.8736], ["O", 0.5294, 0.6841, 0.7875], ["O", 0.3467, 0.1581, 0.6483], ["O", 0.2524, 0.8863, 0.7731], ["O", 0.1009, 0.1664, 0.8281], ["Si", 0.8715, 0.8036, 0.7363], ["O", 0.9797, 0.481, 0.751], ["Si", 0.6722, 0.5243, 0.6593], ["O", 0.7118, 0.9772, 0.6998], ["Si", 0.8617, 0.766, 0.8862], ["N", 0.4769, 0.1747, 0.9128], ["O", 0.3324, 0.2164, 0.9628], ["O", 0.8183, 0.4062, 0.7031], ["Ti", 0.643, 0.699, 0.9364], ["N", 0.4668, 0.5757, 0.8485], ["Ti", 0.1111, 0.8807, 0.8421], ["O", 0.6285, 0.3034, 0.9582], ["O", 0.4683, 0.2301, 0.7019], ["Si", 0.9464, 0.9877, 0.9318], ["Ti", 0.8117, 0.4635, 0.7401], ["O", 0.9324, 0.9686, 0.9662], ["O", 0.012, 0.1696, 0.6973], ["Ti", 0.651, 0.8737, 0.7774], ["Ti", 0.4658, 0.6483, 0.6698], ["O", 0.8014, 0.1155, 0.6498], ["O", 0.2597, 0.2732, 0.7204], ["N", 0.578, 0.5267, 0.9571], ["N", 0.1967, 0.7784, 0.851], ["O", 0.3149, 0.6688, 0.96], ["Ti", 0.1567, 0.6483, 0.9455], ["O", 0.6563, 0.3808, 0.6473], ["O", 0.9736, 0.3147, 0.8032], ["O", 0.5579, 0.422, 0.896], ["O", 0.4828, 0.7431, 0.704], ["O", 0.4995, 0.282, 0.8238], ["Ti", 0.8522, 0.4481, 0.8826], ["Ti", 0.0534, 0.8524, 0.6737], ["O", 0.023, 0.9073, 0.7507], ["O", 0.6898, 0.2923, 0.8699], ["O", 0.144, 0.8267, 0.6451], ["O", 0.9866, 0.4838, 0.6483], ["Ti", 0.1984, 0.6064, 0.8729], ["Ti", 0.3769, 0.5703, 0.8148], ["O", 0.3752, 0.7832, 0.8062], ["O", 0.1248, 0.2818, 0.9588], ["O", 0.8448, 0.1606, 0.8539]]}, "structure_after_r2scan": {"lattice_angstrom": [[9.567, 5.524, 0.0], [-9.567, 5.524, 0.0], [0.0, 0.0, 46.088]], "sites_fractional": [["Ga", 0.0001, 0.5005, 0.6094], ["Ga", 0.1675, 0.8338, 0.6059], ["Ga", 0.0022, 0.998, 0.6123], ["Ga", 0.1682, 0.3333, 0.6107], ["Ga", 0.3342, 0.6676, 0.6085], ["Ga", 0.3356, 0.1675, 0.6093], ["Ga", 0.5045, 0.5045, 0.606], ["Ga", 0.6666, 0.8344, 0.6079], ["Ga", 0.4987, 0.0048, 0.6062], ["Ga", 0.6687, 0.3407, 0.609], ["Ga", 0.8394, 0.6718, 0.6078], ["Ga", 0.8348, 0.167, 0.6088], ["N", 0.1679, 0.6647, 0.5948], ["N", 0.3333, 0.0023, 0.5934], ["N", 0.1671, 0.1667, 0.5965], ["N", 0.3337, 0.4998, 0.5952], ["N", 0.4996, 0.8358, 0.5945], ["N", 0.4998, 0.335, 0.5943], ["N", 0.6718, 0.6726, 0.5935], ["N", 0.836, 0.0003, 0.5956], ["N", 0.6702, 0.1734, 0.5952], ["N", 0.8373, 0.5034, 0.5943], ["N", 0.0016, 0.8366, 0.594], ["N", 0.0021, 0.3332, 0.5959], ["Ga", 0.1666, 0.6658, 0.5524], ["Ga", 0.3333, 0.0008, 0.5517], ["Ga", 0.1663, 0.1662, 0.5537], ["Ga", 0.3326, 0.4993, 0.5526], ["Ga", 0.4998, 0.8333, 0.5522], ["Ga", 0.4998, 0.3329, 0.5523], ["Ga", 0.6681, 0.6681, 0.5518], ["Ga", 0.8345, 0.9999, 0.5531], ["Ga", 0.6679, 0.1685, 0.5526], ["Ga", 0.8341, 0.5005, 0.5525], ["Ga", 0.9995, 0.8343, 0.5523], ["Ga", 0.0006, 0.3334, 0.5531], ["N", 0.0, 0.5, 0.5385], ["N", 0.1667, 0.8333, 0.5385], ["N", 0.0, 0.0, 0.5385], ["N", 0.1667, 0.3333, 0.5385], ["N", 0.3333, 0.6667, 0.5385], ["N", 0.3333, 0.1667, 0.5385], ["N", 0.5, 0.5, 0.5385], ["N", 0.6667, 0.8333, 0.5385], ["N", 0.5, 0.0, 0.5385], ["N", 0.6667, 0.3333, 0.5385], ["N", 0.8333, 0.6667, 0.5385], ["N", 0.8333, 0.1667, 0.5385], ["Ga", 0.0, 0.5, 0.4961], ["Ga", 0.1667, 0.8333, 0.4961], ["Ga", 0.0, 0.0, 0.4961], ["Ga", 0.1667, 0.3333, 0.4961], ["Ga", 0.3333, 0.6667, 0.4961], ["Ga", 0.3333, 0.1667, 0.4961], ["Ga", 0.5, 0.5, 0.4961], ["Ga", 0.6667, 0.8333, 0.4961], ["Ga", 0.5, 0.0, 0.4961], ["Ga", 0.6667, 0.3333, 0.4961], ["Ga", 0.8333, 0.6667, 0.4961], ["Ga", 0.8333, 0.1667, 0.4961], ["N", 0.1667, 0.6667, 0.4822], ["N", 0.3333, 1.0, 0.4822], ["N", 0.1667, 0.1667, 0.4822], ["N", 0.3333, 0.5, 0.4822], ["N", 0.5, 0.8333, 0.4822], ["N", 0.5, 0.3333, 0.4822], ["N", 0.6667, 0.6667, 0.4822], ["N", 0.8333, 1.0, 0.4822], ["N", 0.6667, 0.1667, 0.4822], ["N", 0.8333, 0.5, 0.4822], ["N", 0.0, 0.8333, 0.4822], ["N", 1.0, 0.3333, 0.4822], ["Ga", 0.1667, 0.6667, 0.4397], ["Ga", 0.3333, 1.0, 0.4397], ["Ga", 0.1667, 0.1667, 0.4397], ["Ga", 0.3333, 0.5, 0.4397], ["Ga", 0.5, 0.8333, 0.4397], ["Ga", 0.5, 0.3333, 0.4397], ["Ga", 0.6667, 0.6667, 0.4397], ["Ga", 0.8333, 1.0, 0.4397], ["Ga", 0.6667, 0.1667, 0.4397], ["Ga", 0.8333, 0.5, 0.4397], ["Ga", 0.0, 0.8333, 0.4397], ["Ga", 1.0, 0.3333, 0.4397], ["N", 0.0, 0.5, 0.4258], ["N", 0.1667, 0.8333, 0.4258], ["N", 0.0, 0.0, 0.4258], ["N", 0.1667, 0.3333, 0.4258], ["N", 0.3333, 0.6667, 0.4258], ["N", 0.3333, 0.1667, 0.4258], ["N", 0.5, 0.5, 0.4258], ["N", 0.6667, 0.8333, 0.4258], ["N", 0.5, 0.0, 0.4258], ["N", 0.6667, 0.3333, 0.4258], ["N", 0.8333, 0.6667, 0.4258], ["N", 0.8333, 0.1667, 0.4258], ["Ga", 0.0, 0.5, 0.3834], ["Ga", 0.1667, 0.8333, 0.3834], ["Ga", 0.0, 0.0, 0.3834], ["Ga", 0.1667, 0.3333, 0.3834], ["Ga", 0.3333, 0.6667, 0.3834], ["Ga", 0.3333, 0.1667, 0.3834], ["Ga", 0.5, 0.5, 0.3834], ["Ga", 0.6667, 0.8333, 0.3834], ["Ga", 0.5, 0.0, 0.3834], ["Ga", 0.6667, 0.3333, 0.3834], ["Ga", 0.8333, 0.6667, 0.3834], ["Ga", 0.8333, 0.1667, 0.3834], ["N", 0.1667, 0.6667, 0.3695], ["N", 0.3333, 1.0, 0.3695], ["N", 0.1667, 0.1667, 0.3695], ["N", 0.3333, 0.5, 0.3695], ["N", 0.5, 0.8333, 0.3695], ["N", 0.5, 0.3333, 0.3695], ["N", 0.6667, 0.6667, 0.3695], ["N", 0.8333, 1.0, 0.3695], ["N", 0.6667, 0.1667, 0.3695], ["N", 0.8333, 0.5, 0.3695], ["N", 0.0, 0.8333, 0.3695], ["N", 1.0, 0.3333, 0.3695], ["H", 0.3333, 1.0, 0.3474], ["H", 0.1667, 0.1667, 0.3474], ["H", 0.3333, 0.5, 0.3474], ["H", 0.5, 0.8333, 0.3474], ["H", 0.6667, 0.6667, 0.3474], ["H", 0.6667, 0.1667, 0.3474], ["H", 0.8333, 0.5, 0.3474], ["H", 0.0, 0.8333, 0.3474], ["H", 1.0, 0.3333, 0.3474], ["Ga", 0.0027, 0.4946, 0.9999], ["Ga", 0.1621, 0.828, 0.0005], ["Ga", 0.9938, 0.9986, 0.0026], ["Ga", 0.1656, 0.3298, 0.999], ["Ga", 0.3354, 0.6659, 0.9998], ["Ga", 0.3343, 0.1697, 0.0016], ["Ga", 0.5134, 0.5032, 0.9959], ["Ga", 0.6653, 0.835, 0.0006], ["Ga", 0.496, 0.9963, 0.0004], ["Ga", 0.6625, 0.328, 0.9985], ["Ga", 0.8293, 0.6639, 0.004], ["Ga", 0.827, 0.164, 0.0005], ["N", 0.1659, 0.6621, 0.0148], ["N", 0.3287, 0.9983, 0.0133], ["N", 0.1647, 0.1648, 0.0144], ["N", 0.3382, 0.4965, 0.0111], ["N", 0.498, 0.8321, 0.0145], ["N", 0.5033, 0.3356, 0.0141], ["N", 0.6673, 0.6693, 0.015], ["N", 0.8269, 0.0007, 0.0154], ["N", 0.6623, 0.165, 0.0144], ["N", 0.8332, 0.4964, 0.0119], ["N", 0.9967, 0.8308, 0.0145], ["N", 0.9993, 0.3278, 0.0139], ["Ga", 0.167, 0.6659, 0.0564], ["Ga", 0.333, 0.9999, 0.0561], ["Ga", 0.1667, 0.1672, 0.0565], ["Ga", 0.3347, 0.4994, 0.0548], ["Ga", 0.4996, 0.8332, 0.0564], ["Ga", 0.5012, 0.3348, 0.056], ["Ga", 0.6654, 0.6668, 0.0569], ["Ga", 0.8316, 0.0002, 0.0569], ["Ga", 0.666, 0.1665, 0.0563], ["Ga", 0.8332, 0.4983, 0.0561], ["Ga", 0.0003, 0.8334, 0.0569], ["Ga", 0.0002, 0.3322, 0.0562], ["N", 0.0, 0.5, 0.0702], ["N", 0.1667, 0.8333, 0.0702], ["N", 0.0, 0.0, 0.0702], ["N", 0.1667, 0.3333, 0.0702], ["N", 0.3333, 0.6667, 0.0702], ["N", 0.3333, 0.1667, 0.0702], ["N", 0.5, 0.5, 0.0702], ["N", 0.6667, 0.8333, 0.0702], ["N", 0.5, 0.0, 0.0702], ["N", 0.6667, 0.3333, 0.0702], ["N", 0.8333, 0.6667, 0.0702], ["N", 0.8333, 0.1667, 0.0702], ["Ga", 0.0, 0.5, 0.1127], ["Ga", 0.1667, 0.8333, 0.1127], ["Ga", 0.0, 0.0, 0.1127], ["Ga", 0.1667, 0.3333, 0.1127], ["Ga", 0.3333, 0.6667, 0.1127], ["Ga", 0.3333, 0.1667, 0.1127], ["Ga", 0.5, 0.5, 0.1127], ["Ga", 0.6667, 0.8333, 0.1127], ["Ga", 0.5, 0.0, 0.1127], ["Ga", 0.6667, 0.3333, 0.1127], ["Ga", 0.8333, 0.6667, 0.1127], ["Ga", 0.8333, 0.1667, 0.1127], ["N", 0.1667, 0.6667, 0.1266], ["N", 0.3333, 1.0, 0.1266], ["N", 0.1667, 0.1667, 0.1266], ["N", 0.3333, 0.5, 0.1266], ["N", 0.5, 0.8333, 0.1266], ["N", 0.5, 0.3333, 0.1266], ["N", 0.6667, 0.6667, 0.1266], ["N", 0.8333, 1.0, 0.1266], ["N", 0.6667, 0.1667, 0.1266], ["N", 0.8333, 0.5, 0.1266], ["N", 0.0, 0.8333, 0.1266], ["N", 1.0, 0.3333, 0.1266], ["Ga", 0.1667, 0.6667, 0.1691], ["Ga", 0.3333, 1.0, 0.1691], ["Ga", 0.1667, 0.1667, 0.1691], ["Ga", 0.3333, 0.5, 0.1691], ["Ga", 0.5, 0.8333, 0.1691], ["Ga", 0.5, 0.3333, 0.1691], ["Ga", 0.6667, 0.6667, 0.1691], ["Ga", 0.8333, 1.0, 0.1691], ["Ga", 0.6667, 0.1667, 0.1691], ["Ga", 0.8333, 0.5, 0.1691], ["Ga", 0.0, 0.8333, 0.1691], ["Ga", 1.0, 0.3333, 0.1691], ["N", 0.0, 0.5, 0.1829], ["N", 0.1667, 0.8333, 0.1829], ["N", 0.0, 0.0, 0.1829], ["N", 0.1667, 0.3333, 0.1829], ["N", 0.3333, 0.6667, 0.1829], ["N", 0.3333, 0.1667, 0.1829], ["N", 0.5, 0.5, 0.1829], ["N", 0.6667, 0.8333, 0.1829], ["N", 0.5, 0.0, 0.1829], ["N", 0.6667, 0.3333, 0.1829], ["N", 0.8333, 0.6667, 0.1829], ["N", 0.8333, 0.1667, 0.1829], ["Ga", 0.0, 0.5, 0.2254], ["Ga", 0.1667, 0.8333, 0.2254], ["Ga", 0.0, 0.0, 0.2254], ["Ga", 0.1667, 0.3333, 0.2254], ["Ga", 0.3333, 0.6667, 0.2254], ["Ga", 0.3333, 0.1667, 0.2254], ["Ga", 0.5, 0.5, 0.2254], ["Ga", 0.6667, 0.8333, 0.2254], ["Ga", 0.5, 0.0, 0.2254], ["Ga", 0.6667, 0.3333, 0.2254], ["Ga", 0.8333, 0.6667, 0.2254], ["Ga", 0.8333, 0.1667, 0.2254], ["N", 0.1667, 0.6667, 0.2393], ["N", 0.3333, 1.0, 0.2393], ["N", 0.1667, 0.1667, 0.2393], ["N", 0.3333, 0.5, 0.2393], ["N", 0.5, 0.8333, 0.2393], ["N", 0.5, 0.3333, 0.2393], ["N", 0.6667, 0.6667, 0.2393], ["N", 0.8333, 1.0, 0.2393], ["N", 0.6667, 0.1667, 0.2393], ["N", 0.8333, 0.5, 0.2393], ["N", 0.0, 0.8333, 0.2393], ["N", 1.0, 0.3333, 0.2393], ["H", 0.3333, 1.0, 0.2614], ["H", 0.1667, 0.1667, 0.2614], ["H", 0.3333, 0.5, 0.2614], ["H", 0.5, 0.8333, 0.2614], ["H", 0.6667, 0.6667, 0.2614], ["H", 0.6667, 0.1667, 0.2614], ["H", 0.8333, 0.5, 0.2614], ["H", 0.0, 0.8333, 0.2614], ["H", 1.0, 0.3333, 0.2614], ["Ti", 0.1731, 0.968, 0.7831], ["N", 0.8301, 0.629, 0.7449], ["O", 0.4968, 0.0019, 0.9608], ["O", 0.5951, 0.9337, 0.7508], ["Ti", 0.1898, 0.3425, 0.6889], ["O", 0.0465, 0.8507, 0.8098], ["O", 0.5519, 0.655, 0.9035], ["O", 0.6675, 0.0609, 0.9064], ["O", 0.8971, 0.364, 0.91], ["O", 0.0426, 0.4918, 0.8628], ["O", 0.2788, 0.0552, 0.8265], ["Si", 0.164, 0.52, 0.7418], ["N", 0.7755, 0.8188, 0.755], ["N", 0.8589, 0.828, 0.9195], ["Ti", 0.6067, 0.1332, 0.9369], ["O", 0.1358, 0.0813, 0.9257], ["Si", 0.2774, 0.7535, 0.7825], ["N", 0.9983, 0.976, 0.6531], ["Ti", 0.9195, 0.0075, 0.6844], ["O", 0.9368, 0.1251, 0.9195], ["O", 0.1493, 0.4857, 0.706], ["O", 0.5548, 0.5538, 0.6451], ["O", 0.3693, 0.4095, 0.801], ["Si", 0.5835, 0.9117, 0.7165], ["O", 0.267, 0.4877, 0.8877], ["Ti", 0.5241, 0.3502, 0.9336], ["O", 0.7003, 0.567, 0.8022], ["O", 0.0353, 0.6866, 0.6943], ["O", 0.1247, 0.6462, 0.796], ["O", 0.029, 0.4761, 0.9604], ["Ti", 0.3106, 0.3325, 0.7601], ["O", 0.1997, 0.4116, 0.7577], ["Ti", 0.9511, 0.168, 0.8214], ["O", 0.2364, 0.978, 0.6933], ["O", 0.4997, 0.0614, 0.858], ["Ti", 0.9988, 0.516, 0.6864], ["O", 0.6303, 0.9251, 0.8491], ["O", 0.7201, 0.3565, 0.7725], ["O", 0.7768, 0.7759, 0.8641], ["Ti", 0.6877, 0.0992, 0.8689], ["O", 0.651, 0.5317, 0.6931], ["O", 0.2843, 0.676, 0.7524], ["O", 0.9269, 0.8619, 0.7046], ["Ti", 0.9538, 0.2835, 0.9363], ["O", 0.8617, 0.4705, 0.8312], ["O", 0.8232, 0.0231, 0.7995], ["Ti", 0.6984, 0.4059, 0.8096], ["O", 0.1636, 0.6667, 0.9075], ["O", 0.5084, 0.4523, 0.7487], ["O", 0.1701, 0.3353, 0.6512], ["Ti", 0.4065, 0.0844, 0.6771], ["O", 0.42, 0.7638, 0.8742], ["Si", 0.231, 0.2306, 0.9411], ["O", 0.6473, 0.8157, 0.9612], ["O", 0.1242, 0.7804, 0.9625], ["Ti", 0.5162, 0.2504, 0.8748], ["O", 0.5048, 0.0215, 0.6464], ["Ti", 0.4836, 0.3921, 0.709], ["Ti", 0.647, 0.0026, 0.6638], ["Ti", 0.6693, 0.6143, 0.7674], ["O", 0.8728, 0.6161, 0.8873], ["O", 0.2359, 0.5377, 0.8303], ["O", 0.3896, 0.4742, 0.6881], ["O", 0.35, 0.3507, 0.9207], ["Ti", 0.42, 0.8781, 0.8448], ["O", 0.3614, 0.2904, 0.8638], ["Ti", 0.0494, 0.4976, 0.8206], ["O", 0.3496, 0.6542, 0.6487], ["O", 0.5287, 0.0014, 0.6981], ["O", 0.6317, 0.8361, 0.6487], ["O", 0.8301, 0.6629, 0.6482], ["Ti", 0.6045, 0.7576, 0.8678], ["O", 0.26, 0.1682, 0.7792], ["Ti", 0.4144, 0.4669, 0.8842], ["O", 0.8062, 0.1908, 0.9608], ["Ti", 0.3093, 0.2386, 0.8244], ["O", 0.0431, 0.8862, 0.8753], ["O", 0.563, 0.6934, 0.7875], ["O", 0.3576, 0.1588, 0.6484], ["O", 0.2918, 0.9034, 0.7757], ["O", 0.1253, 0.1869, 0.8281], ["Si", 0.9054, 0.8042, 0.7383], ["O", 0.0125, 0.4965, 0.7498], ["Si", 0.684, 0.5304, 0.659], ["O", 0.737, 0.9792, 0.6991], ["Si", 0.8886, 0.7732, 0.8868], ["N", 0.4915, 0.1793, 0.9128], ["O", 0.3448, 0.2236, 0.963], ["O", 0.8332, 0.4059, 0.7053], ["Ti", 0.6652, 0.704, 0.9371], ["N", 0.4971, 0.5894, 0.8486], ["Ti", 0.1426, 0.8923, 0.8437], ["O", 0.638, 0.3016, 0.9584], ["O", 0.4925, 0.2397, 0.7011], ["Si", 0.9638, 0.9982, 0.9313], ["Ti", 0.8371, 0.4628, 0.7429], ["O", 0.9472, 0.9882, 0.9657], ["O", 0.0378, 0.1764, 0.6994], ["Ti", 0.6855, 0.8813, 0.7776], ["Ti", 0.4801, 0.6542, 0.6696], ["O", 0.8089, 0.1303, 0.6489], ["O", 0.2859, 0.2824, 0.7216], ["N", 0.6016, 0.5336, 0.9581], ["N", 0.2281, 0.7863, 0.8501], ["O", 0.3203, 0.6735, 0.9606], ["Ti", 0.163, 0.6558, 0.9464], ["O", 0.6646, 0.3847, 0.6472], ["O", 0.9879, 0.3302, 0.8038], ["O", 0.5793, 0.4258, 0.8959], ["O", 0.5043, 0.7521, 0.7038], ["O", 0.533, 0.2971, 0.8269], ["Ti", 0.8739, 0.4569, 0.8772], ["Ti", 0.075, 0.8549, 0.6746], ["O", 0.0575, 0.9053, 0.7525], ["O", 0.7052, 0.2917, 0.8701], ["O", 0.1576, 0.8294, 0.6448], ["O", 0.9944, 0.486, 0.649], ["Ti", 0.2282, 0.6288, 0.8755], ["Ti", 0.4074, 0.5841, 0.8149], ["O", 0.4034, 0.7826, 0.8058], ["O", 0.1402, 0.2934, 0.9578], ["O", 0.8671, 0.1742, 0.8542]]}, "definitions": "The barrier for holes is the channel's valence edge less the insulator's, and that for electrons is the insulator's conduction edge less the channel's. By our own rule, the glass's valence edge passes over one filled level for every 20 anions, which in oxides usually puts it 0.2 to 0.7 eV under the highest, and with nitrogen can put it further. Its conduction edge passes over up to as many empty levels that are spread over fewer than ten atoms.", "notes_on_the_results": {"known_limit": "Against 12 measured cases on GaN and SiC, ten of this method's conduction edges were within about 0.8 eV, as often high as low. MgO's was about 3 eV too low, and that of an oxide of Al and Ti 1.5 eV too high. So a change in the barrier for electrons between insulators was no better than predicting none. "}, "run_times": ["r²SCAN and HSE06 on the channel's crystal (4 atoms): 11 s on 16 vCPUs (Intel Xeon).", "melt, quench and vibrations of the glass with PET-MAD, 6 runs (102 atoms): 1,655 to 2,467 s each on 4 vCPUs (AMD EPYC).", "r²SCAN relaxation of the glass in the DFT code, 6 runs (102 atoms): 143 to 379 s each on 16 vCPUs (AMD EPYC, Intel Xeon).", "levels of the glass in the DFT code, once with HSE06 and twice with dielectric-dependent PBE0, 6 runs (102 atoms): 258 to 703 s each on 16 vCPUs (AMD EPYC, Intel Xeon).", "melt and quench of the insulator on the channel with PET-MAD, 10 runs (290 atoms): 901 to 2,071 s each on 16 vCPUs (AMD EPYC, Intel Xeon).", "r²SCAN relaxation of the stack in the DFT code, 10 runs (380 atoms): 364 to 764 s each on 16 vCPUs (AMD EPYC)."]}